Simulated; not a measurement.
{"formula": "BaVO2(AsO4)", "space_group": "P2_1/c", "property": "orbital make-up of the electronic states", "method": {"name": "r²SCAN, with Löwdin's projections of the states", "program": "our DFT code", "known_error": "In our tests on 61 crystals, our DFT code and VASP agreed within 0.05 eV on a centre and 1 point on a share nine times in ten, but another choice of orbitals often changes a share by 10 to 60% of itself, and typically moves a centre by 0.1 eV, or by 0.3 for an early metal's d and 0.7 for a metal's p."}, "notes": ["Our DFT code projects the states on free atoms' orbitals, made orthogonal by Löwdin's method, and our own script averages over energy, so counts and shares are approximate.", "A shell's centre is the mean energy of the middle 80% of its filled states, over all its element's atoms, and its marks are the means around their 10% and 90% points. Its count includes its share of the bonds, so a formally empty shell has one too.", "What a shell has below the lowest energy that is counted, as in the 2s bands of N, O and F, is left out, so its count can be short.", "Energies are from the valence-band top, and states are counted down to −12 eV, or −17 for Ba 5p and As 4s. A shell may have gaps between its marks, so its centre is a mean and needn't be a level. Weight in a distant band can pull a mark far out, and the centre too.", "The shares of the highest filled and the lowest empty state are means over any states that are degenerate with them. Those within 0.3 eV can differ, since a flatter band nearby can outweigh that state.", "The rest of the states lies in shells that aren't named, such as most elements' outer s, or in no orbital, as between the atoms. Most metals' empty p shells aren't projected on, so their neighbours' counts and shares take in part of that weight.", "The empty d shell of Ba is projected on for the shares, and not for the counts.", "The d shell of Ba is wide enough to take in part of the neighbours' states, so its weight in the filled states can be too high.", "These states are calculated without spin–orbit coupling, which would split Ba 5p.", "The remaining notes are on the crystal's structure and ground state.", "In our tests on thirteen oxides of pentavalent V, the gap in r²SCAN was from 13% narrower than the measured one to 30% wider, and more often wider."], "structure": {"cell": {"a": 5.743, "b": 10.223, "c": 8.913, "beta": 90.78}, "sites": [["Ba", "4e", 0.1443, 0.1947, 0.0869], ["V", "4e", 0.3465, 0.5908, 0.0862], ["As", "4e", 0.3461, 0.6148, 0.7198], ["O", "4e", 0.1037, 0.6381, 0.1602], ["O", "4e", 0.1063, 0.5786, 0.6229], ["O", "4e", 0.2857, 0.6761, 0.8941], ["O", "4e", 0.3092, 0.0621, 0.5225], ["O", "4e", 0.4759, 0.2273, 0.8586], ["O", "4e", 0.4876, 0.0326, 0.2345]], "relaxed_in": "r²SCAN", "starting_structure": "a calculated one from the Materials Project"}, "values": {"filled_shells": {"Ba 5p": {"electrons_per_atom": 5.9, "centre_eV": -9.83, "lower_mark_eV": -10.0, "upper_mark_eV": -8.7}, "V 3d": {"electrons_per_atom": 2.9, "centre_eV": -3.0, "lower_mark_eV": -4.8, "upper_mark_eV": -1.4}, "As 4s": {"electrons_per_atom": 0.5, "centre_eV": -7.93, "lower_mark_eV": -8.8, "upper_mark_eV": -6.9}, "As 4p": {"electrons_per_atom": 1.2, "centre_eV": -4.39, "lower_mark_eV": -5.4, "upper_mark_eV": -2.1}, "O 2p": {"electrons_per_atom": 4.9, "centre_eV": -2.07, "lower_mark_eV": -5.0, "upper_mark_eV": -0.4}}, "shares_within_0.3_eV_of_the_valence_band_top_percent": {"O 2p": 96, "V 3d": 1, "Ba 5d": 1, "the rest": 2}, "shares_within_0.3_eV_of_the_conduction_band_bottom_percent": {"V 3d": 72, "O 2p": 22, "Ba 5d": 1, "As 4s": 1, "As 4p": 1, "the rest": 3}, "shares_of_the_highest_filled_state_percent": {"O 2p": 97, "the rest": 2}, "shares_of_the_lowest_empty_state_percent": {"V 3d": 72, "O 2p": 21, "Ba 5d": 2, "As 4s": 2, "the rest": 3}}, "ground_state": {"method": "r²SCAN", "program": "our DFT code", "energy_above_hull_meV_per_atom": 0, "magnetic_order": "none"}, "notes_on_the_results": {"notes": ["The highest energy at which Ba 5p holds most of the states is −9.71 eV, and the next band begins 1.45 eV above that."]}, "run_times": {"this_property": ["Our DFT code, r²SCAN single point with density of states, 2 runs (36 atoms, 45 k-points, 420-point k-mesh for the density of states): 88 s to 1.7 min each on 16 vCPUs (AMD EPYC).", "Of these, the runs added for the analysis of the shells (methods run: r²SCAN) used 27 vCPU-minutes.", "Of these, the runs added for the analysis of the band edges (methods run: r²SCAN) used 23 vCPU-minutes.", "A calculation may also rest on runs that weren't added for it."]}}